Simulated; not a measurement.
{"formula": "Mg2RhAl4Ge2", "space_group": "I4/mmm", "property": "relaxed structure and formation energy", "method": {"name": "r²SCAN", "program": "dft", "known_error": "On alloys and other crystals with few anions or none in our tests, it missed measured formation enthalpies by 0.05 eV per atom and volumes by 1.5% on average. Its competing phases and elements may have used any of our builds. Put on one zero, their energies agreed within 0.13 meV per atom in nine of ten, but about one magnetic run in fifty ended in another state."}, "notes": ["A learned potential took the relaxation's first steps, and DFT finished it. No distortion of lower symmetry was looked for, except any that an order of spins or orbitals brings, so the crystal may be unstable against one.", "The hull is built from a list of measured and predicted phases of these elements, in the same method. Most of those were relaxed by a learned potential and then loosely by DFT, which in a few left the potential's cell as it was.", "In our tests the cohesive energies of 22 transition metals missed by 0.4 eV per atom on average, and a compound carries its elements' errors in proportion.", "The states at the Fermi level are averaged over about 0.1 eV.", "The formation energy is relative to hcp Mg, fcc Rh, fcc Al and diamond Ge.", "Our list of phases has no other structure of this formula, so none was compared."], "values": {"formation_energy_eV_per_atom": -0.413, "energy_above_hull_meV_per_atom": 24, "cohesive_energy_eV_per_atom": 3.86, "band_gap_eV": 0.0, "states_at_fermi_level_per_eV_per_atom": 0.14, "unenhanced_sommerfeld_coefficient_mJ_per_K2_per_mol_of_atoms": 0.33, "density_g_per_cm3": 4.2, "volume_Å3_per_atom": 17.79, "magnetic_order": "none", "dimensions_of_bonding": 3, "is_polar": false, "nearest_neighbours_Å": {"Rh–Al": 2.48, "Mg–Ge": 2.71}, "neighbours": {"Mg": "5 Ge (1 at 2.71 and 4 at 2.93 Å) and 4 Al at 3.10 Å", "Rh": "8 Al at 2.48 Å [cube]", "Al": "2 Rh at 2.48 Å, 2 Ge at 2.71 Å, 5 Al (1 at 2.85 and 4 at 2.87 Å) and 2 Mg at 3.10 Å", "Ge": "5 Mg (1 at 2.71 and 4 at 2.93 Å) and 4 Al at 2.71 Å"}, "shortest_distances_of_other_pairs_Å": {"Mg–Mg": 3.59, "Mg–Rh": 3.77}, "lowest_mixture_of_other_formulas": [{"formula": "MgAl2Ge2", "space_group": "P-3m1", "share_of_atoms": 0.37, "formation_energy_eV_per_atom": -0.13, "structure_is_from": "the Materials Project"}, {"formula": "Rh2Al5", "space_group": "P6_3/mmc", "share_of_atoms": 0.356, "formation_energy_eV_per_atom": -0.797, "structure_is_from": "the Materials Project"}, {"formula": "Mg2Ge", "space_group": "Fm-3m", "share_of_atoms": 0.222, "formation_energy_eV_per_atom": -0.351, "structure_is_from": "the Materials Project"}, {"formula": "Rh2Al9", "space_group": "P2_1/c", "share_of_atoms": 0.051, "formation_energy_eV_per_atom": -0.517, "structure_is_from": "the Materials Project"}], "energy_above_that_mixture_meV_per_atom": 24}, "structure": {"cell": {"a": 4.064, "c": 19.386}, "sites": [["Mg", "4e", 0, 0, 0.1945], ["Rh", "2a", 0, 0, 0], ["Al", "8g", 0, 0.5, 0.0734], ["Ge", "4e", 0, 0, 0.3342]], "relaxed_in": "r²SCAN", "before_relaxation": {"source": "a calculated one, made by putting other elements into a structure from the Materials Project or the Crystallography Open Database and relaxing it with the learned potential PET-OMat", "space_group": "I4/mmm", "cell": {"a": 4.113, "c": 19.47}, "sites": [["Mg", "4e", 0, 0, 0.1943], ["Rh", "2a", 0, 0, 0], ["Al", "8g", 0, 0.5, 0.0736], ["Ge", "4e", 0, 0, 0.3344]]}}, "notes_on_the_results": {"notes": ["No moments survive from a start with parallel spins."]}, "run_times": {"relaxation_and_ground_state": ["The learned potential PET-MAD, first guess at the structure, which DFT may not use (9 atoms): 13 s on 4 vCPUs (Intel Xeon).", "r²SCAN single point, 4 runs (9 atoms): from 7 s (64 k-points, spin-polarised) to 12 s (576 k-points) on 4 vCPUs (AMD EPYC), summing to 34 s.", "r²SCAN relaxation (9 atoms, 243 k-points, 6 steps): 13 s on 4 vCPUs (AMD EPYC).", "r²SCAN single point with band energies (9 atoms, 288 k-points, bands at 157 k-points): 7 s on 16 vCPUs (AMD EPYC).", "Together these used 5.9 vCPU-minutes."]}}